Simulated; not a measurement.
{"formula": "HoRh2", "space_group": "Fd-3m", "property": "relaxed structure and ground state", "method": {"name": "rev-vdW-DF2", "program": "VASP 6.6.1", "in_general": "The crystal is relaxed with density functional theory in VASP, a plane-wave PAW code, using rev-vdW-DF2, a nonlocal van der Waals functional, with spin. DFT starts from a learned potential's guess (PET-MAD or PET-OMat) where that lies near the starting structure, and from the starting structure too where the guess goes far. A few collinear magnetic orders are tried wherever a moment survives, and the relaxation keeps the starting symmetry unless such an order lowers it. All this is at 0 K, for perfectly ordered crystals, without zero-point energy, spin–orbit coupling or a Hubbard U. VASP gives the energies, forces and stresses, and our own optimiser moves the atoms and the cell, with the stress corrected for the finite cutoff.", "caveats": ["Holding 4f in the core can leave false steps in formation energy against La and Lu, which keep it in the valence. We haven't measured them in rev-vdW-DF2. A frozen 4f shell overstates the lanthanides' contraction. In our r²SCAN tests against measured cells, insulators' volumes were typically 2% too large with Pr or Nd and 1 to 2% too small with Dy to Tm, against 0.5% too large with Y, La or Lu.", "Our PAW files hold the 4f electrons of Ho in the core, as those of a trivalent ion, so its 4f moments and levels are left out unless a method treats that shell by name."]}, "notes": ["Ho is calculated as trivalent, with its 4f electrons held in the core, so their moment and levels are left out.", "Holding 4f in the core can leave false steps in formation energy against La and Lu, which keep it in the valence. We haven't measured them in rev-vdW-DF2. A frozen 4f shell overstates the lanthanides' contraction. In our r²SCAN tests against measured cells, insulators' volumes were typically 2% too large with Pr or Nd and 1 to 2% too small with Dy to Tm, against 0.5% too large with Y, La or Lu."], "structure": {"origin_choice": 2, "cell": {"a": 7.464}, "sites": [["Ho", "8a", 0.125, 0.125, 0.125], ["Rh", "16d", 0.5, 0.5, 0.5]], "relaxed_in": "rev-vdW-DF2", "starting_structure": "a measured one from the Crystallography Open Database", "before_relaxation": {"space_group": "Fd-3m", "origin_choice": 2, "cell": {"a": 7.425}, "sites": [["Ho", "8a", 0.125, 0.125, 0.125], ["Rh", "16d", 0.5, 0.5, 0.5]]}}, "values": {"volume_Å3_per_atom": 17.32, "density_g_per_cm3": 11.85, "formation_energy_eV_per_atom": -0.771, "band_gap_eV": 0.0, "magnetic_order_without_4f_moments": "none"}, "measured": ["Measured at an unlisted temperature: a = 7.425 Å (Loebich and Raub, Journal of the Less-Common Metals 46, 1, 1976; COD 1522391). The relaxed volume is 1.6% larger."], "notes_on_the_results": {"notes": ["Relaxed HoRh₂: space group Fd-3m, 6 atoms in the primitive cell, 17.32 Å³ per atom, 11.85 g/cm³", "Neighbours: Ho has 12 Rh at 3.09 Å and 4 Ho at 3.23 Å. Rh has 6 Rh at 2.64 Å and 6 Ho at 3.09 Å [icosahedron].", "Formation energy: −0.771 eV per atom, from hcp Ho (space group P6_3/mmc) and fcc Rh (space group Fm-3m).", "Magnetism: no moments. No lower state came from starting with parallel spins. Ho's 4f moment is left out, since its 4f electrons are held in the core.", "Band gap (rev-vdW-DF2): none, so it is a metal. The density of states at the Fermi level, averaged over about 0.1 eV, is 0.51 per eV per atom."]}, "run_times": {"this_calculation": ["VASP, rev-vdW-DF2 single point, 4 runs (6 atoms): from 38 s (4×4×4 k-mesh, spin-polarised, light settings) to 50 s (6×6×6 k-mesh, spin-polarised, light settings) on 16 vCPUs, summing to 2.9 min.", "The learned potential PET-OMat, finite-difference Hessian to precondition DFT's relaxation (6 atoms): 7 s on 4 vCPUs (Intel Xeon).", "VASP, rev-vdW-DF2 relaxation (6 atoms, 6×6×6 k-mesh, 3 steps): 68 s on 16 vCPUs (AMD EPYC).", "VASP, rev-vdW-DF2 single point with band energies (6 atoms, 432 k-points, bands at 45 k-points): 54 s on 16 vCPUs (Intel Xeon).", "Together these used 79 vCPU-minutes."]}}